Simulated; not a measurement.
{"formula": "Lu2O3", "space_group": "R-3c", "property": "Seebeck coefficient against doping and temperature", "of": {"carriers": "holes"}, "method": {"name": "Boltzmann equation at a constant relaxation time, on HSE06's bands with spin–orbit coupling", "program": "The DFT code and BoltzTraP2 26.3.1", "known_error": "In our only tests with gaps over 1 eV in r²SCAN, on three oxides and TiCoSb, whose gaps reach 2.2 eV, it fell short of all 14 measured coefficients, typically by a third. Our tests had bands that were fitted to HSE06's levels at fewer k-points."}, "notes": ["Each mass is that of one parabolic band with as many holes and the same conductivity or Seebeck coefficient.", "The values without an axis are for grains of all orientations side by side.", "While one sign of carrier conducts, the coefficient depends on how the relaxation time changes with energy, and not on its length. The second set of values has scattering in proportion to the density of states, which in doped crystals missed measurements by more, nearly always falling short, and sometimes had the wrong sign.", "Doping only moves the Fermi level in the static crystal's bands, which is crude at 10²¹ per cm³. Phonon drag and polarons are left out, and whether the crystal can be so doped or so heated isn't calculated.", "The remaining notes are on the crystal's structure and ground state.", "The gap in r²SCAN is typically 20 to 30% too narrow, by our tests."], "caution": "Some of these results are doubtful; see the notes after them.", "values": {"net_doping_per_cm3": [1e+18, 1e+19, 1e+20, 1e+21], "seebeck_coefficient_microvolt_per_K": {"300 K": [818, 620, 422, 231], "600 K": [880, 681, 483, 285], "900 K": [909, 710, 512, 313]}, "seebeck_coefficient_with_scattering_by_density_of_states_microvolt_per_K": {"300 K": [700, 502, 310, 150], "600 K": [833, 634, 437, 246], "900 K": [887, 689, 491, 295]}, "seebeck_coefficient_by_axis_microvolt_per_K": {"a": {"300 K": [818, 620, 422, 231], "600 K": [881, 683, 484, 286], "900 K": [912, 714, 515, 317]}, "c": {"300 K": [818, 620, 423, 230], "600 K": [878, 680, 482, 283], "900 K": [905, 707, 508, 309]}}, "conductivity_over_relaxation_time_1e18_per_ohm_m_s": {"300 K": [0.0063, 0.063, 0.63, 6.1], "600 K": [0.0048, 0.048, 0.48, 4.7], "900 K": [0.0039, 0.039, 0.39, 3.8]}, "conductivity_over_relaxation_time_by_axis_1e18_per_ohm_m_s": {"a": {"300 K": [0.005, 0.05, 0.5, 4.8], "600 K": [0.0039, 0.039, 0.39, 3.8], "900 K": [0.0031, 0.031, 0.31, 3.1]}, "c": {"300 K": [0.0089, 0.089, 0.89, 8.7], "600 K": [0.0068, 0.068, 0.68, 6.6], "900 K": [0.0054, 0.054, 0.54, 5.2]}}, "fermi_level_below_the_valence_band_top_eV": {"300 K": [-0.17, -0.11, -0.05, 0.02], "600 K": [-0.41, -0.29, -0.17, -0.05], "900 K": [-0.67, -0.49, -0.31, -0.13]}, "conductivity_mass_in_electron_masses": {"300 K": [4.5, 4.5, 4.5, 4.6], "600 K": [5.8, 5.8, 5.8, 6.0], "900 K": [7.3, 7.3, 7.3, 7.4]}, "seebeck_mass_in_electron_masses": {"300 K": [12, 12, 12, 12], "600 K": [10, 10, 9.9, 9.7], "900 K": [8.3, 8.3, 8.3, 8.1]}, "highest_power_factor_over_relaxation_time_1e10_W_per_m_K2_s": {"300 K": 33, "600 K": 38, "900 K": 37}, "doping_at_that_power_factor_per_cm3": {"300 K": 1e+21, "600 K": 1e+21, "900 K": 1e+21}, "seebeck_coefficient_at_that_power_factor_microvolt_per_K": {"300 K": 231, "600 K": 285, "900 K": 313}, "gap_of_these_bands_eV": 5.86}, "structure": {"cell": {"a": 5.631, "c": 14.852}, "sites": [["Lu", "12c", 0, 0, 0.1426], ["O", "18e", 0.2946, 0, 0.25]], "relaxed_in": "r²SCAN", "starting_structure": "a calculated one from the Alexandria database"}, "ground_state": {"method": "r²SCAN", "program": "dft", "energy_above_hull_meV_per_atom": 44, "magnetic_order": "none"}, "notes_on_the_results": {"notes": ["HSE06's levels were calculated at every k-point. A rough fit to them, from r²SCAN's bands, served only to choose the first of those k-points.", "The bands have a gap of 5.86 eV, against a gap of 4.37 eV in r²SCAN with spin–orbit coupling.", "Within 0.3 eV of their top, the valence bands have maxima at Γ (one valley), at Γ (one valley, 0.04 eV lower), at Γ (one valley, 0.08 eV lower), at the zone-boundary point k = (0.5, 0, 0.5) (3 valleys, 0.11 eV lower) and further off at other points. Here k is in the reciprocal axes of the conventional cell. Valleys with a barrier of under 15 meV between them count as one. Where two bands cross, the interpolation can make the crossing look like a valley.", "The sums count the calculated bands' states within 1.2 eV of the band edges, with BoltzTraP2's limit on the Fermi function's argument (fd._FD_XMAX) set to 60. For the second set, our script finds the mean squared velocity at each energy in bins of 0.005 meV, on up to eight randomly shifted k-meshes.", "BoltzTraP2 interpolated the bands from 140 k-points that symmetry leaves distinct, and misses further points near the edges by about 1 meV. As a check, the sums were repeated with those further points in the interpolation, with other random shifts. That changes the given tables of Seebeck coefficients and conductivities by 1% or less, with a coefficient's size taken as at least 86 μV/K and at most 500.", "The highest power factor is sought among the dopings of 10¹⁷ to 10²¹ per cm³ that give the coefficient the carriers' own sign, and leave the Fermi level within 0.5 eV of the gap. At 300, 600 and 900 K it is still rising at one of those limits.", "The remaining notes are on the crystal's structure and ground state.", "The crystal lies 44 meV per atom above another structure of this formula, a measured one (COD 1537844) in space group Ia-3."]}, "run_times": {"this_property": ["r²SCAN+SOC single point with band energies, 4 runs (10 atoms, 4×4×4 k-mesh): from 9 s (bands at 22 k-points) to 16 s (bands at 44 k-points) on 16 vCPUs (AMD EPYC), summing to 48 s.", "r²SCAN+SOC single point with band energies (10 atoms, 4×4×4 k-mesh, bands at 6 k-points): 11 s on 4 vCPUs (AMD EPYC).", "Gaussian-process model of a hybrid's correction to the bands, 4 runs: 1 to 2 s each on 4 vCPUs (Intel Xeon), summing to 6 s.", "HSE06+SOC single point with band energies, 3 runs (10 atoms, 3×3×3 k-mesh, light settings): from 61 s to 84 s (both of those: bands at 12 k-points) on 16 vCPUs (AMD EPYC), summing to 3.8 min.", "HSE06+SOC single point with band energies, 3 runs (10 atoms, 3×3×3 k-mesh, light settings): from 2.4 min (bands at 18 k-points) to 11 min (bands at 81 k-points) on 16 vCPUs (Intel Xeon), summing to 24 min.", "BoltzTraP2, band interpolation and Boltzmann transport, 2 runs (10 atoms, 10 bands): 29 s (140 irreducible k-points) and 37 s (164 irreducible k-points) on 4 vCPUs (AMD EPYC).", "BoltzTraP2, band interpolation and search for valleys (10 atoms, 10 bands, 140 irreducible k-points): 3 s on 4 vCPUs (AMD EPYC).", "Together these used 7.6 vCPU-hours."]}}